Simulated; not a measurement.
{"formula": "NaLiPo", "space_group": "Pnma", "property": "effective masses", "method": {"name": "r²SCAN+rVV10 without spin–orbit coupling or phonons, as the bare bands' conductivity masses, averaged over each edge's carriers at 300 K", "program": "The DFT code and BoltzTraP2 26.3.1", "known_error": "Without spin–orbit coupling, masses in compounds of Tl, Pb, Bi, Po or At can be far off, and in our tests on two lead chalcogenides were about four times the measured ones or more."}, "notes": ["A carrier's mass is the harmonic mean over directions.", "The distance to the next band is the least at one k-point, among the states within 0.1 eV of the edge.", "Spin–orbit coupling on its heavy atoms can change the masses markedly.", "The remaining notes are on the crystal's structure and ground state.", "Nearly all the compounds of Po from which the hull is built are copies of like elements' compounds, so a missing competing phase is likelier than usual.", "Without spin–orbit coupling, the gap in r²SCAN+rVV10 of a compound of Pb, Bi or Po can be far wider than the real one, as it is in PbTe and Bi₂Te₃.", "With spin–orbit coupling a gap in r²SCAN+rVV10 is usually too narrow, so it needn't be nearer the real one than the gap without."], "structure": {"cell": {"a": 7.838, "b": 4.685, "c": 8.54}, "sites": [["Na", "4c", 0.0164, 0.25, 0.1855], ["Li", "4c", 0.1418, 0.25, 0.5701], ["Po", "4c", 0.272, 0.25, 0.8909]], "relaxed_in": "r²SCAN+rVV10", "starting_structure": "a guess, made by putting other elements into another crystal's structure, with its cell estimated from like compounds, by learned potentials and a fit to DFT's volumes"}, "values": {"electron_mass_mₑ": 0.15, "electron_masses_by_direction_mₑ": {"along a": 0.15, "along b": 0.16, "along c": 0.16}, "electron_density_of_states_mass_mₑ": 0.15, "effective_density_of_conduction_states_at_300_K_per_cm3": 1.4e+18, "conduction_bottom_at": "Γ", "distance_to_the_next_conduction_band_eV": 1.27, "hole_mass_mₑ": 0.7, "hole_masses_by_direction_mₑ": {"along a": 0.32, "along c": 1.2, "along b": 2.9}, "hole_density_of_states_mass_mₑ": 1.1, "effective_density_of_valence_states_at_300_K_per_cm3": 3e+19, "valence_top_at": "Γ", "distance_to_the_next_valence_band_eV": 0.03}, "ground_state": {"method": "r²SCAN+rVV10", "program": "dft", "energy_above_hull_meV_per_atom": 0, "magnetic_order": "none"}, "run_times": {"this_property": ["r²SCAN+rVV10 single point with band energies, 6 runs (12 atoms, 45 k-points): from 9 s (bands at 40 k-points) to 61 s (bands at 320 k-points) on 16 vCPUs (Intel Xeon), summing to 3.5 min.", "BoltzTraP2, band interpolation and Boltzmann transport (12 atoms, 6 bands, 581 irreducible k-points): 15 s on 4 vCPUs (AMD EPYC).", "Together these used 56 vCPU-minutes."]}}